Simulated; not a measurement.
{"formula": "KTb2CuS4", "space_group": "Cmcm", "property": "effective masses", "method": {"name": "r²SCAN without spin–orbit coupling or phonons, as the bare bands' conductivity masses, averaged over each edge's carriers at 300 K", "program": "Our DFT code and BoltzTraP2 26.3.1", "known_error": "We have no test with 4f electrons in the core, and in our tests against HSE06 with spin–orbit coupling, r²SCAN's mean masses were 8% off for the electrons of 12 semiconductors and 13% off for the holes of nine, which were mostly too light."}, "notes": ["A carrier's mass is the harmonic mean over directions.", "The distance to the next band is the least at one k-point, among the states within 0.1 eV of the edge.", "Real 4f levels, which are left out, can lie within the gap, and then take the place of a band edge.", "Coordinates of k are in the reciprocal axes of the conventional cell.", "The remaining notes are on the crystal's structure and ground state.", "Tb is calculated as trivalent, with its 4f electrons held in the core, so their moment and levels are left out. Its PAW file is pslibrary's, regenerated with an added f projector that was set by agreement with VASP.", "r²SCAN puts Cu's and Ag's filled d levels too high, so such a compound's gap is typically 0.6 to 1.1 eV too narrow, and can close."], "values": {"electron_mass_mₑ": 0.65, "electron_masses_by_direction_mₑ": {"along a": 0.31, "along b": 0.95, "along c": 2.7}, "electron_density_of_states_mass_mₑ": 0.92, "effective_density_of_conduction_states_at_300_K_per_cm3": 2.2e+19, "conduction_bottom_at": "zone-boundary point k = (0, 1, 0)", "distance_to_the_next_conduction_band_eV": 0.0, "hole_mass_mₑ": 0.97, "hole_masses_by_direction_mₑ": {"along a": 0.45, "along c": 1.5, "along b": 5.2}, "hole_density_of_states_mass_mₑ": 1.3, "effective_density_of_valence_states_at_300_K_per_cm3": 3.7e+19, "valence_top_at": "Γ", "distance_to_the_next_valence_band_eV": 0.08}, "structure": {"cell": {"a": 3.96, "b": 13.501, "c": 13.713}, "sites": [["K", "4c", 0, 0.1085, 0.25], ["Tb", "8f", 0, 0.3655, 0.0628], ["Cu", "4c", 0, 0.8369, 0.25], ["S", "4a", 0, 0, 0], ["S", "4c", 0, 0.4303, 0.25], ["S", "8f", 0, 0.2632, 0.6121]], "relaxed_in": "r²SCAN", "starting_structure": "a measured one from the Crystallography Open Database"}, "ground_state": {"method": "r²SCAN", "program": "our DFT code", "energy_above_hull_meV_per_atom": 0, "magnetic_order_without_4f_moments": "none"}, "run_times": {"this_property": ["Our DFT code, r²SCAN single point with band energies, 6 runs (16 atoms, 24 k-points): from 8 s (bands at 49 k-points) to 23 s (bands at 320 k-points) on 16 vCPUs (AMD EPYC), summing to 97 s.", "BoltzTraP2, band interpolation and Boltzmann transport (16 atoms, 6 bands, 466 irreducible k-points): 16 s on 4 vCPUs (Intel Xeon).", "Together these used 27 vCPU-minutes."]}}